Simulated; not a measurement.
{"formula": "Ba3CaPt8", "space_group": "R3m", "property": "Bader charges", "method": {"name": "r²SCAN, with Bader's analysis of the density", "program": "our DFT code", "known_error": "In our tests on over 100 crystals, our DFT code's and VASP's mean charges of an element differed by 0.01 e in the median, and by about 0.3 e at most, in perchlorates, where our DFT code's match a calculation with all the electrons."}, "notes": ["A Bader charge is not an oxidation state: in a salt it's usually smaller, and in an alloy it also counts how the atoms share the space.", "Our own script averages the atoms' charges, and gives any maximum of the density on a bond between two like atoms of a non-metal or metalloid to those atoms.", "Electrons between the atoms, as in an electride, count as an atom's unless the density has a maximum there.", "The values leave out spin–orbit coupling."], "values": {"mean_charges_e": {"Ba": 1.23, "Ca": 1.44, "Pt": -0.64}, "mean_basin_volumes_Å3": {"Ba": 21.5, "Ca": 13.1, "Pt": 21.2}}, "structure": {"cell": {"a": 5.589, "c": 27.451}, "sites": [["Ba", "3a", 0, 0, 0], ["Ba", "3a", 0, 0, 0.1254], ["Ba", "3a", 0, 0, 0.5007], ["Ca", "3a", 0, 0, 0.6254], ["Pt", "3a", 0, 0, 0.3121], ["Pt", "3a", 0, 0, 0.8129], ["Pt", "9b", 0.1657, 0.8343, 0.8985], ["Pt", "9b", 0.1684, 0.8316, 0.3935]], "relaxed_in": "r²SCAN", "starting_structure": "a calculated one from the Alexandria database"}, "ground_state": {"method": "r²SCAN", "program": "our DFT code", "energy_above_hull_meV_per_atom": 22, "magnetic_order": "none"}, "run_times": {"this_property": ["Our DFT code, r²SCAN single point with Bader charges (12 atoms, 392 k-points): 88 s on 4 vCPUs (Intel Xeon)."]}}